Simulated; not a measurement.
{"series": "Fluorite oxides with 1 Y on cation sites, 1 Sc on cation sites and 1 anion vacancy, in a cell of 32 formula units, stress-free", "what_changes": "the host", "about": "These values are gathered from the members' own records, and the series may have further members that aren't given here. A pair of members is compared in the methods that have both. The methods disagree on it if two put it in opposite orders, each by more than any stated margin, and it's otherwise too close to tell if one is within that margin. Signs are counted likewise. A percentage is null where the mean size is within the margin. Agreement between methods doesn't show that they're right.", "quantities": [{"quantity": "the monoclinic (P2₁/c) phase's energy over the polar phase's, in meV per formula unit", "methods_and_checks": ["DFT, from structures that the learned potential PET-MAD proposed. Each semilocal functional has its own relaxations, and any other method is a single point on those of r²SCAN+rVV10. The nearest checks against measurements follow, for r²SCAN+rVV10. The tetragonal phase's energy over the monoclinic's at 0 K, against the heats of that change in hot HfO2 and ZrO2: 28% too high on 2 values (mark 30%); the change is 98% off. This missed our marks. Whether the dopants with which one lab found a high remanent polarisation (Y, La, Sr, Ba, Nd, Sm and Er) favour polar over monoclinic HfO2, at 6.25%, more than those with a low one (Al, Ga, In, Mg, Co and Ni): 42 of 42 pairs go the right way. This met our marks. The order within either group wasn't tested. Which way HfO2's phases move with more Y, Sr, Ba, Mg or Ce, against experiment: 5 of 6 go the right way. This met our marks. The wrong one is Mg's."], "members": [{"member": "Hf0.5Zr0.5O2", "r²SCAN+rVV10": -33.9, "r²SCAN": -49.5, "PBEsol": -50.3, "LDA": -38.3, "HSE06": -59.9}, {"member": "HfO2", "r²SCAN+rVV10": -40.4, "r²SCAN": -56.6, "PBEsol": -55.6, "LDA": -44.8, "HSE06": -64.7}, {"member": "ZrO2", "r²SCAN+rVV10": -31.3, "r²SCAN": -46.3, "PBEsol": -48.2, "LDA": -35.5, "HSE06": -58.4}], "agreement": {"margin": 2.0, "all methods": {"on_each_member's_sign": {"agree": 3, "disagree": 0}, "on_each_pair's_order": {"agree": 2, "disagree": 0, "too_close_to_tell": 1}}, "r²SCAN against r²SCAN+rVV10": {"on_each_member's_sign": {"agree": 3, "disagree": 0}, "on_each_pair's_order": {"agree": 3, "disagree": 0}, "mean_difference": -15.6, "mean_absolute_difference_as_percent_of_the_mean_size": 44.3, "mean_absolute_difference_in_changes_between_members_as_percent_of_their_mean_size": 13.2}, "PBEsol against r²SCAN+rVV10": {"on_each_member's_sign": {"agree": 3, "disagree": 0}, "on_each_pair's_order": {"agree": 3, "disagree": 0}, "mean_difference": -16.2, "mean_absolute_difference_as_percent_of_the_mean_size": 45.9, "mean_absolute_difference_in_changes_between_members_as_percent_of_their_mean_size": 18.7}, "LDA against r²SCAN+rVV10": {"on_each_member's_sign": {"agree": 3, "disagree": 0}, "on_each_pair's_order": {"agree": 3, "disagree": 0}, "mean_difference": -4.33, "mean_absolute_difference_as_percent_of_the_mean_size": 12.3, "mean_absolute_difference_in_changes_between_members_as_percent_of_their_mean_size": 2.2}, "HSE06 against r²SCAN+rVV10": {"on_each_member's_sign": {"agree": 3, "disagree": 0}, "on_each_pair's_order": {"agree": 2, "disagree": 0, "too_close_to_tell": 1}, "mean_absolute_difference_as_percent_of_the_mean_size": 73.3, "mean_absolute_difference_in_changes_between_members_as_percent_of_their_mean_size": 30.8}}}, {"quantity": "the tetragonal (P4₂/nmc) phase's energy over the polar phase's, in meV per formula unit", "methods_and_checks": ["DFT, from structures that the learned potential PET-MAD proposed. Each semilocal functional has its own relaxations, and any other method is a single point on those of r²SCAN+rVV10. The nearest checks against measurements follow, for r²SCAN+rVV10. The tetragonal phase's energy over the monoclinic's at 0 K, against the heats of that change in hot HfO2 and ZrO2: 28% too high on 2 values (mark 30%); the change is 98% off. This missed our marks. Whether the dopants with which one lab found a high remanent polarisation (Y, La, Sr, Ba, Nd, Sm and Er) favour polar over monoclinic HfO2, at 6.25%, more than those with a low one (Al, Ga, In, Mg, Co and Ni): 42 of 42 pairs go the right way. This met our marks. The order within either group wasn't tested. Which way HfO2's phases move with more Y, Sr, Ba, Mg or Ce, against experiment: 5 of 6 go the right way. This met our marks. The wrong one is Mg's."], "members": [{"member": "Hf0.5Zr0.5O2", "note": "Its own record lists a doubt. Of the Hf and Zr that could have eight bonds in the tetragonal cell, fewer keep them in r²SCAN (57%) than in r²SCAN+rVV10 (100%). So that cell has distorted there, and part of the difference between the functionals is one of structure.", "r²SCAN+rVV10": 24.6, "PBEsol": 23.7, "LDA": 9.0, "HSE06": 27.7}, {"member": "HfO2", "note": "Its own record lists a doubt. The cell that is listed as tetragonal is so only on average. It has distorted with the cell's own period, and only 61% of the Hf and Zr that could have eight bonds keep them. An undistorted tetragonal phase would lie higher.", "r²SCAN+rVV10": 40.3, "r²SCAN": 41.1, "PBEsol": 36.2, "LDA": 30.6, "HSE06": 37.1}, {"member": "ZrO2", "r²SCAN+rVV10": 0.9, "r²SCAN": 7.2, "PBEsol": 2.1, "LDA": -17.4, "HSE06": 8.2}]}, {"quantity": "the polar phase's gap, in eV", "methods_and_checks": ["DFT, from structures that the learned potential PET-MAD proposed. Each semilocal functional has its own relaxations, and any other method is a single point on those of r²SCAN+rVV10. The gap counts a defect's level. The nearest checks against measurements follow. The HSE06 gap, against a film of Hf0.5Zr0.5O2: 6% too high on 1 value (mark 10%). This met our marks."], "members": [{"member": "Hf0.5Zr0.5O2", "r²SCAN+rVV10": 3.88, "r²SCAN": 3.96, "PBEsol": 3.5, "LDA": 3.46, "HSE06": 5.04}, {"member": "HfO2", "r²SCAN+rVV10": 3.91, "r²SCAN": 4.0, "PBEsol": 3.53, "LDA": 3.48, "HSE06": 5.08}, {"member": "ZrO2", "r²SCAN+rVV10": 3.8, "r²SCAN": 3.87, "PBEsol": 3.42, "LDA": 3.38, "HSE06": 4.94}], "agreement": {"margin": 0.03, "all methods": {"on_each_member's_sign": {"agree": 3, "disagree": 0}, "on_each_pair's_order": {"agree": 2, "disagree": 0, "too_close_to_tell": 1}}, "r²SCAN against r²SCAN+rVV10": {"on_each_member's_sign": {"agree": 3, "disagree": 0}, "on_each_pair's_order": {"agree": 2, "disagree": 0, "too_close_to_tell": 1}, "mean_difference": 0.08, "mean_absolute_difference_as_percent_of_the_mean_size": 2.1, "mean_absolute_difference_in_changes_between_members_as_percent_of_their_mean_size": 18.2}, "PBEsol against r²SCAN+rVV10": {"on_each_member's_sign": {"agree": 3, "disagree": 0}, "on_each_pair's_order": {"agree": 2, "disagree": 0, "too_close_to_tell": 1}, "mean_difference": -0.38, "mean_absolute_difference_as_percent_of_the_mean_size": 9.8, "mean_absolute_difference_in_changes_between_members_as_percent_of_their_mean_size": 0.0}, "LDA against r²SCAN+rVV10": {"on_each_member's_sign": {"agree": 3, "disagree": 0}, "on_each_pair's_order": {"agree": 2, "disagree": 0, "too_close_to_tell": 1}, "mean_difference": -0.423, "mean_absolute_difference_as_percent_of_the_mean_size": 11.0, "mean_absolute_difference_in_changes_between_members_as_percent_of_their_mean_size": 9.1}, "HSE06 against r²SCAN+rVV10": {"on_each_member's_sign": {"agree": 3, "disagree": 0}, "on_each_pair's_order": {"agree": 2, "disagree": 0, "too_close_to_tell": 1}, "mean_difference": 1.16, "mean_absolute_difference_as_percent_of_the_mean_size": 29.9, "mean_absolute_difference_in_changes_between_members_as_percent_of_their_mean_size": 27.3}}}, {"quantity": "the barrier to uniform reversal by the tetragonal structure, in meV per formula unit", "methods_and_checks": ["DFT, from structures that the learned potential PET-MAD proposed. Each semilocal functional has its own relaxations, and any other method is a single point on those of r²SCAN+rVV10. A barrier is its top over the starting state, so it leaves out the larger climb from any lower structure on the way. Barriers have no measured values. The nearest checks against measurements follow, for r²SCAN+rVV10. The steepest slope of a uniform reversal's energy against its polarisation, on the route where it's least, against the coercive fields along c of (111) HfO2 films with Ce, Y or Zr: 7.7 times as large on 5 values (mark 50%). This missed our marks. Films switch by nuclei and moving walls."], "members": [{"member": "Hf0.5Zr0.5O2", "r²SCAN+rVV10": 47.1, "r²SCAN": 47.9, "PBEsol": 45.1, "LDA": 41.1, "HSE06": 45.8}, {"member": "HfO2", "r²SCAN+rVV10": 66.3, "r²SCAN": 67.3, "PBEsol": 62.2, "LDA": 58.8, "HSE06": 62.7}, {"member": "ZrO2", "r²SCAN+rVV10": 31.2, "r²SCAN": 31.4, "PBEsol": 31.0, "LDA": 26.8, "HSE06": 31.5}], "agreement": {"margin": 2.0, "all methods": {"on_each_member's_sign": {"agree": 3, "disagree": 0}, "on_each_pair's_order": {"agree": 3, "disagree": 0}}, "r²SCAN against r²SCAN+rVV10": {"on_each_member's_sign": {"agree": 3, "disagree": 0}, "on_each_pair's_order": {"agree": 3, "disagree": 0}, "mean_difference": 0.667, "mean_absolute_difference_as_percent_of_the_mean_size": 1.4, "mean_absolute_difference_in_changes_between_members_as_percent_of_their_mean_size": 2.3}, "PBEsol against r²SCAN+rVV10": {"on_each_member's_sign": {"agree": 3, "disagree": 0}, "on_each_pair's_order": {"agree": 3, "disagree": 0}, "mean_difference": -2.1, "mean_absolute_difference_as_percent_of_the_mean_size": 4.4, "mean_absolute_difference_in_changes_between_members_as_percent_of_their_mean_size": 11.1}, "LDA against r²SCAN+rVV10": {"on_each_member's_sign": {"agree": 3, "disagree": 0}, "on_each_pair's_order": {"agree": 3, "disagree": 0}, "mean_difference": -5.97, "mean_absolute_difference_as_percent_of_the_mean_size": 12.4, "mean_absolute_difference_in_changes_between_members_as_percent_of_their_mean_size": 8.8}, "HSE06 against r²SCAN+rVV10": {"on_each_member's_sign": {"agree": 3, "disagree": 0}, "on_each_pair's_order": {"agree": 3, "disagree": 0}, "mean_difference": -1.53, "mean_absolute_difference_as_percent_of_the_mean_size": 3.6, "mean_absolute_difference_in_changes_between_members_as_percent_of_their_mean_size": 11.1}}}, {"quantity": "the barrier to uniform reversal across the cation planes, in meV per formula unit", "methods_and_checks": ["DFT, from structures that the learned potential PET-MAD proposed. Each semilocal functional has its own relaxations, and any other method is a single point on those of r²SCAN+rVV10. A barrier is its top over the starting state, so it leaves out the larger climb from any lower structure on the way. Barriers have no measured values. The nearest checks against measurements follow, for r²SCAN+rVV10. The steepest slope of a uniform reversal's energy against its polarisation, on the route where it's least, against the coercive fields along c of (111) HfO2 films with Ce, Y or Zr: 7.7 times as large on 5 values (mark 50%). This missed our marks. Films switch by nuclei and moving walls."], "members": [{"member": "Hf0.5Zr0.5O2", "r²SCAN+rVV10": 149.1, "r²SCAN": 160.0, "PBEsol": 150.3, "LDA": 147.8, "HSE06": 178.3}, {"member": "HfO2", "r²SCAN+rVV10": 166.3, "r²SCAN": 177.6, "PBEsol": 165.8, "LDA": 162.3, "HSE06": 194.1}, {"member": "ZrO2", "r²SCAN+rVV10": 133.0, "r²SCAN": 143.9, "PBEsol": 135.7, "LDA": 133.7, "HSE06": 163.5}], "agreement": {"margin": 2.0, "all methods": {"on_each_member's_sign": {"agree": 3, "disagree": 0}, "on_each_pair's_order": {"agree": 3, "disagree": 0}}, "r²SCAN against r²SCAN+rVV10": {"on_each_member's_sign": {"agree": 3, "disagree": 0}, "on_each_pair's_order": {"agree": 3, "disagree": 0}, "mean_difference": 11.0, "mean_absolute_difference_as_percent_of_the_mean_size": 7.4, "mean_absolute_difference_in_changes_between_members_as_percent_of_their_mean_size": 1.2}, "PBEsol against r²SCAN+rVV10": {"on_each_member's_sign": {"agree": 3, "disagree": 0}, "on_each_pair's_order": {"agree": 3, "disagree": 0}, "mean_difference": 1.13, "mean_absolute_difference_as_percent_of_the_mean_size": 1.0, "mean_absolute_difference_in_changes_between_members_as_percent_of_their_mean_size": 9.6}, "LDA against r²SCAN+rVV10": {"on_each_member's_sign": {"agree": 3, "disagree": 0}, "on_each_pair's_order": {"agree": 3, "disagree": 0}, "mean_difference": -1.53, "mean_absolute_difference_as_percent_of_the_mean_size": 1.3, "mean_absolute_difference_in_changes_between_members_as_percent_of_their_mean_size": 14.1}, "HSE06 against r²SCAN+rVV10": {"on_each_member's_sign": {"agree": 3, "disagree": 0}, "on_each_pair's_order": {"agree": 3, "disagree": 0}, "mean_difference": 29.2, "mean_absolute_difference_as_percent_of_the_mean_size": 19.5, "mean_absolute_difference_in_changes_between_members_as_percent_of_their_mean_size": 8.1}}}, {"quantity": "the barrier on the lowest free path found, in meV per formula unit", "methods_and_checks": ["DFT, from structures that the learned potential PET-MAD proposed. Each semilocal functional has its own relaxations, and any other method is a single point on those of r²SCAN+rVV10. A barrier is its top over the starting state, so it leaves out the larger climb from any lower structure on the way. On a free path the rows of atoms needn't reverse in step, so its barrier depends on the cell's size. The main method is r²SCAN+rVV10. The other methods have only the saddle that is highest in the main one. Barriers have no measured values. The nearest checks against measurements follow, for r²SCAN+rVV10. The steepest slope of a uniform reversal's energy against its polarisation, on the route where it's least, against the coercive fields along c of (111) HfO2 films with Ce, Y or Zr: 7.7 times as large on 5 values (mark 50%). This missed our marks. Films switch by nuclei and moving walls."], "members": [{"member": "Hf0.5Zr0.5O2", "r²SCAN+rVV10": 42.4, "r²SCAN": 43.3, "PBEsol": 40.2, "LDA": 35.6, "HSE06": 41.1}, {"member": "HfO2", "r²SCAN+rVV10": 51.2, "r²SCAN": 55.6, "PBEsol": 50.5, "LDA": 49.5, "HSE06": 61.2}, {"member": "ZrO2", "r²SCAN+rVV10": 27.6, "r²SCAN": 28.2, "PBEsol": 27.3, "LDA": 22.9, "HSE06": 27.9}], "agreement": {"margin": 2.0, "all methods": {"on_each_member's_sign": {"agree": 3, "disagree": 0}, "on_each_pair's_order": {"agree": 3, "disagree": 0}}, "r²SCAN against r²SCAN+rVV10": {"on_each_member's_sign": {"agree": 3, "disagree": 0}, "on_each_pair's_order": {"agree": 3, "disagree": 0}, "mean_difference": 1.97, "mean_absolute_difference_as_percent_of_the_mean_size": 4.9, "mean_absolute_difference_in_changes_between_members_as_percent_of_their_mean_size": 16.1}, "PBEsol against r²SCAN+rVV10": {"on_each_member's_sign": {"agree": 3, "disagree": 0}, "on_each_pair's_order": {"agree": 3, "disagree": 0}, "mean_difference": -1.07, "mean_absolute_difference_as_percent_of_the_mean_size": 2.6, "mean_absolute_difference_in_changes_between_members_as_percent_of_their_mean_size": 8.1}, "LDA against r²SCAN+rVV10": {"on_each_member's_sign": {"agree": 3, "disagree": 0}, "on_each_pair's_order": {"agree": 3, "disagree": 0}, "mean_difference": -4.4, "mean_absolute_difference_as_percent_of_the_mean_size": 10.9, "mean_absolute_difference_in_changes_between_members_as_percent_of_their_mean_size": 21.6}, "HSE06 against r²SCAN+rVV10": {"on_each_member's_sign": {"agree": 3, "disagree": 0}, "on_each_pair's_order": {"agree": 3, "disagree": 0}, "mean_difference": 3.0, "mean_absolute_difference_as_percent_of_the_mean_size": 9.6, "mean_absolute_difference_in_changes_between_members_as_percent_of_their_mean_size": 47.9}}}, {"quantity": "the polarisation that reverses by the tetragonal structure, in μC/cm²", "methods_and_checks": ["DFT, from structures that the learned potential PET-MAD proposed. Each semilocal functional has its own relaxations, and any other method is a single point on those of r²SCAN+rVV10. The nearest checks against measurements follow, for r²SCAN+rVV10. The polarisation by the tetragonal route, against spontaneous ones inferred from Y-doped HfO2 films: 12% off on 3 values (mark 20%). This met our marks. That polarisation, against √3 times the remanent one of (111) HfO2 films with Ce, Y or Zr: 2.1 times as large on 5 values (mark 20%); the changes are 46% off; 2 of 2 go the right way. This missed our marks. A remanent value counts only the part of a film that is polar and switches."], "members": [{"member": "Hf0.5Zr0.5O2", "r²SCAN+rVV10": 49.6, "r²SCAN": 48.0, "PBEsol": 50.3, "LDA": 52.2}, {"member": "HfO2", "r²SCAN+rVV10": 49.8, "r²SCAN": 48.3, "PBEsol": 50.3, "LDA": 52.6}, {"member": "ZrO2", "r²SCAN+rVV10": 49.2, "r²SCAN": 47.4, "PBEsol": 49.9, "LDA": 51.5}], "agreement": {"margin": 0.3, "all methods": {"on_each_member's_sign": {"agree": 3, "disagree": 0}, "on_each_pair's_order": {"agree": 2, "disagree": 0, "too_close_to_tell": 1}}, "r²SCAN against r²SCAN+rVV10": {"on_each_member's_sign": {"agree": 3, "disagree": 0}, "on_each_pair's_order": {"agree": 2, "disagree": 0, "too_close_to_tell": 1}, "mean_difference": -1.63, "mean_absolute_difference_as_percent_of_the_mean_size": 3.3, "mean_absolute_difference_in_changes_between_members_as_percent_of_their_mean_size": 50.0}, "PBEsol against r²SCAN+rVV10": {"on_each_member's_sign": {"agree": 3, "disagree": 0}, "on_each_pair's_order": {"agree": 2, "disagree": 0, "too_close_to_tell": 1}, "mean_difference": 0.633, "mean_absolute_difference_as_percent_of_the_mean_size": 1.3, "mean_absolute_difference_in_changes_between_members_as_percent_of_their_mean_size": 33.3}, "LDA against r²SCAN+rVV10": {"on_each_member's_sign": {"agree": 3, "disagree": 0}, "on_each_pair's_order": {"agree": 2, "disagree": 0, "too_close_to_tell": 1}, "mean_difference": 2.57, "mean_absolute_difference_as_percent_of_the_mean_size": 5.2, "mean_absolute_difference_in_changes_between_members_as_percent_of_their_mean_size": 83.3}}}, {"quantity": "the polarisation that reverses across the cation planes, in μC/cm²", "methods_and_checks": ["DFT, from structures that the learned potential PET-MAD proposed. Each semilocal functional has its own relaxations, and any other method is a single point on those of r²SCAN+rVV10. The nearest checks against measurements follow, for r²SCAN+rVV10. The polarisation by the tetragonal route, against spontaneous ones inferred from Y-doped HfO2 films: 12% off on 3 values (mark 20%). This met our marks. That polarisation, against √3 times the remanent one of (111) HfO2 films with Ce, Y or Zr: 2.1 times as large on 5 values (mark 20%); the changes are 46% off; 2 of 2 go the right way. This missed our marks. A remanent value counts only the part of a film that is polar and switches."], "members": [{"member": "Hf0.5Zr0.5O2", "r²SCAN+rVV10": 66.6, "r²SCAN": 67.7, "PBEsol": 66.4, "LDA": 66.4}, {"member": "HfO2", "r²SCAN+rVV10": 67.4, "r²SCAN": 68.4, "PBEsol": 67.1, "LDA": 66.9}, {"member": "ZrO2", "r²SCAN+rVV10": 66.3, "r²SCAN": 67.5, "PBEsol": 66.1, "LDA": 66.3}], "agreement": {"margin": 0.3, "all methods": {"on_each_member's_sign": {"agree": 3, "disagree": 0}, "on_each_pair's_order": {"agree": 2, "disagree": 0, "too_close_to_tell": 1}}, "r²SCAN against r²SCAN+rVV10": {"on_each_member's_sign": {"agree": 3, "disagree": 0}, "on_each_pair's_order": {"agree": 2, "disagree": 0, "too_close_to_tell": 1}, "mean_difference": 1.1, "mean_absolute_difference_as_percent_of_the_mean_size": 1.6, "mean_absolute_difference_in_changes_between_members_as_percent_of_their_mean_size": 18.2}, "PBEsol against r²SCAN+rVV10": {"on_each_member's_sign": {"agree": 3, "disagree": 0}, "on_each_pair's_order": {"agree": 2, "disagree": 0, "too_close_to_tell": 1}, "mean_difference": -0.233, "mean_absolute_difference_as_percent_of_the_mean_size": 0.3, "mean_absolute_difference_in_changes_between_members_as_percent_of_their_mean_size": 9.1}, "LDA against r²SCAN+rVV10": {"on_each_member's_sign": {"agree": 3, "disagree": 0}, "on_each_pair's_order": {"agree": 2, "disagree": 0, "too_close_to_tell": 1}, "mean_difference": -0.233, "mean_absolute_difference_as_percent_of_the_mean_size": 0.3, "mean_absolute_difference_in_changes_between_members_as_percent_of_their_mean_size": 45.5}}}]}